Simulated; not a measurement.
{"formula": "La5Nb2O12", "space_group": "C2/m", "property": "phonon spectrum", "method": {"name": "harmonic phonons by finite displacements in r²SCAN", "program": "The DFT code for the forces and phonopy 4.13 for the interpolation, with our own scripts for the force constants and sums", "known_error": "In our tests of r²SCAN on magnetic insulators, mostly with a U, the highest optical frequency at Γ, without any longitudinal shift, was typically 1% from the measured one and at worst 35% (17 crystals), and the entropy, which lacks the spins' part, up to 22% too low (4)."}, "notes": ["The force constants are from frozen waves at 8 distinct wavevectors, on a superlattice that is at least 12 Å across.", "Its magnetic state has less symmetry than its space group, as has any distortion that comes with it, which can split modes, and where it makes two kinds of one named point, the softer is listed.", "The LO–TO splitting is from Born charges and ε∞ found by perturbation theory with PBEsol+U, on the crystal as relaxed in PBEsol+U, with a U of 3.5 eV on Nb, so the longitudinal modes and the highest frequency are less sure than the rest.", "The sums over the modes are given whether or not the crystal survives to each temperature, and leave out anharmonicity, thermal expansion and the spins' part.", "An instability between the calculated wavevectors could be missed, as could a weak one to a uniform strain.", "The Debye temperature is that of a Debye spectrum with the same mean frequency, and can lie far from the usual one, which rests on the sound waves.", "The dispersion's lines are in the reciprocal axes of the conventional cell, and run from Γ up to the wave that doubles the primitive cell. A point with * is interpolated, which is least sure for the lowest branches, and can make a real mode imaginary. At ζ = 0 the longitudinal modes have their shift for that direction. The moments make some equivalent directions unlike. Each line is only one of those, and its indices don't say which.", "Wavevectors q are in the reciprocal axes of the conventional cell.", "The remaining notes are on the crystal's structure and ground state.", "r²SCAN can choose the wrong magnetic order, or give one to a crystal that really has none."], "caution": "The crystal's structure or ground state is in some doubt; see the notes after the results.", "values": {"has_imaginary_modes": false, "highest_frequency_cm-1": 719, "optical_frequencies_at_gamma_cm-1": [85, 92, 102, 106, 118, 119, 131, 132, 133, 137, 142, 159, 167, 175, 183, 200, 206, 207, 217, 236, 244, 267, 268, 269, 274, 275, 279, 287, 301, 308, 310, 317, 330, 333, 337, 346, 375, 385, 386, 389, 407, 411, 424, 425, 436, 454, 500, 515, 519, 551, 596, 610, 616, 712], "frequencies_at_zone_boundary_cm-1": {"q = (0, 0, 1/2)": [56, 58, 60, 70, 106, 106, 108, 113, 123, 123, 126, 127, 141, 144, 147, 164, 184, 186, 199, 217, 218, 219, 228, 246, 268, 271, 272, 275, 279, 280, 283, 310, 312, 320, 320, 332, 334, 343, 367, 373, 380, 396, 407, 409, 424, 424, 444, 448, 463, 505, 515, 521, 558, 585, 610, 684, 707], "q = (1, 0, 1/2)": [69, 75, 82, 86, 91, 100, 103, 114, 119, 125, 125, 134, 152, 159, 165, 166, 183, 186, 187, 196, 207, 208, 218, 249, 260, 264, 265, 274, 278, 290, 294, 309, 310, 318, 325, 325, 332, 344, 374, 376, 380, 382, 388, 402, 424, 430, 443, 471, 472, 473, 514, 516, 560, 627, 639, 678, 711], "q = (1/2, 1/2, 1/2)": [70, 81, 89, 91, 100, 108, 110, 113, 114, 124, 133, 140, 145, 154, 166, 167, 177, 189, 199, 206, 222, 232, 249, 250, 259, 268, 277, 282, 291, 294, 305, 308, 318, 320, 327, 339, 342, 351, 357, 371, 376, 384, 386, 403, 411, 427, 427, 448, 487, 495, 508, 538, 564, 570, 632, 646, 690], "q = (1, 0, 0)": [71, 72, 74, 75, 92, 94, 110, 124, 126, 128, 129, 132, 136, 143, 143, 180, 183, 197, 198, 198, 203, 219, 223, 248, 264, 267, 268, 278, 280, 283, 292, 299, 309, 315, 318, 333, 335, 338, 376, 377, 381, 385, 396, 402, 424, 428, 447, 449, 472, 504, 507, 508, 592, 620, 627, 684, 719], "q = (1/2, 1/2, 0)": [77, 78, 81, 85, 91, 101, 107, 109, 114, 119, 122, 137, 153, 162, 168, 173, 180, 183, 189, 207, 227, 235, 252, 254, 261, 263, 278, 284, 291, 299, 304, 319, 319, 326, 329, 335, 336, 353, 358, 362, 375, 381, 387, 391, 400, 420, 440, 453, 482, 492, 511, 568, 570, 586, 616, 637, 692]}, "dispersion_cm-1": {"(ζ, 0, 0)": {"ζ = 0": [0, 0, 0, 85, 92, 102, 106, 118, 120, 132, 133, 133, 137, 142, 162, 167, 182, 183, 206, 207, 217, 219, 236, 244, 268, 268, 269, 274, 275, 279, 301, 308, 310, 314, 317, 330, 333, 337, 375, 376, 386, 389, 390, 407, 415, 424, 436, 454, 476, 500, 515, 543, 591, 610, 616, 681, 712], "ζ = 1/2*": [41, 41, 80, 84, 88, 102, 105, 108, 119, 127, 131, 132, 135, 143, 157, 174, 181, 191, 202, 203, 207, 219, 229, 253, 262, 268, 269, 279, 281, 282, 285, 301, 309, 319, 326, 328, 336, 337, 371, 377, 379, 383, 394, 406, 421, 424, 448, 459, 470, 491, 505, 535, 591, 619, 621, 681, 717], "ζ = 1": [71, 72, 74, 75, 92, 94, 110, 124, 126, 128, 129, 132, 136, 143, 143, 180, 183, 197, 198, 198, 203, 219, 223, 248, 264, 267, 268, 278, 280, 283, 292, 299, 309, 315, 318, 333, 335, 338, 376, 377, 381, 385, 396, 402, 424, 428, 447, 449, 472, 504, 507, 508, 592, 620, 627, 684, 719]}, "(0, ζ, 0)": {"ζ = 0": [0, 0, 0, 85, 92, 102, 106, 119, 119, 131, 133, 133, 137, 142, 159, 167, 175, 183, 200, 206, 207, 231, 236, 246, 267, 269, 269, 275, 279, 287, 293, 304, 308, 310, 317, 330, 333, 346, 351, 385, 386, 389, 407, 411, 424, 425, 436, 454, 500, 515, 515, 519, 551, 596, 616, 685, 712], "ζ = 1/2*": [72, 75, 82, 91, 92, 92, 107, 110, 110, 121, 137, 141, 153, 159, 163, 168, 174, 187, 193, 210, 228, 234, 255, 259, 260, 267, 271, 283, 285, 298, 300, 318, 322, 328, 330, 334, 343, 347, 365, 366, 370, 378, 385, 393, 399, 420, 450, 451, 488, 506, 508, 516, 585, 606, 616, 629, 692], "ζ = 1": [71, 72, 74, 75, 92, 94, 110, 124, 126, 128, 129, 132, 136, 143, 143, 180, 183, 197, 198, 198, 203, 219, 223, 248, 264, 267, 268, 278, 280, 283, 292, 299, 309, 315, 318, 333, 335, 338, 376, 377, 381, 385, 396, 402, 424, 428, 447, 449, 472, 504, 507, 508, 592, 620, 627, 684, 719]}, "(0, 0, ζ)": {"ζ = 0": [0, 0, 0, 85, 93, 102, 106, 118, 119, 132, 133, 134, 137, 142, 160, 167, 183, 187, 206, 207, 211, 217, 236, 244, 267, 268, 269, 274, 279, 286, 301, 308, 310, 317, 328, 330, 333, 337, 373, 375, 386, 389, 407, 409, 419, 424, 436, 454, 458, 500, 515, 519, 552, 610, 616, 665, 712], "ζ = 1/4*": [30, 34, 64, 78, 88, 103, 111, 112, 114, 126, 127, 141, 141, 143, 161, 167, 176, 188, 202, 212, 215, 217, 232, 245, 268, 268, 271, 275, 278, 282, 293, 309, 311, 321, 325, 327, 334, 341, 369, 374, 385, 392, 408, 408, 421, 424, 440, 451, 461, 503, 515, 520, 554, 600, 610, 676, 710], "ζ = 1/2": [56, 58, 60, 70, 106, 106, 108, 113, 123, 123, 126, 127, 141, 144, 147, 164, 184, 186, 199, 217, 218, 219, 228, 246, 268, 271, 272, 275, 279, 280, 283, 310, 312, 320, 320, 332, 334, 343, 367, 373, 380, 396, 407, 409, 424, 424, 444, 448, 463, 505, 515, 521, 558, 585, 610, 684, 707]}}, "density_of_states": {"bin_width_cm-1": 40, "percent_of_modes": [0, 3, 12, 9, 9, 6, 9, 10, 8, 9, 6, 4, 5, 2, 2, 3, 2, 2]}, "mean_frequency_cm-1": 298, "mean_frequency_by_element_cm-1": {"La": 139, "Nb": 231, "O": 375}, "debye_temperature_of_the_mean_frequency_K": 571, "widest_gap_cm-1": 0, "zero_point_energy_meV_per_atom": 55.4, "vibrational_free_energy_meV_per_atom": {"50 K": 55, "100 K": 53, "200 K": 42, "298 K": 23, "600 K": -74, "1000 K": -261}, "vibrational_entropy_J_per_K_mol_atoms": {"50 K": 1.6, "100 K": 5.9, "200 K": 15.1, "298 K": 22.6, "600 K": 38.3, "1000 K": 50.6}, "isochoric_heat_capacity_J_per_K_mol_atoms": {"50 K": 3.6, "100 K": 9.4, "200 K": 17.1, "298 K": 20.5, "600 K": 23.7, "1000 K": 24.5}, "isochoric_specific_heat_at_298_K_J_per_g_K": 0.364, "mean_on_site_force_constant_N_per_m": {"La": 194, "Nb": 397, "O": 150}, "rms_displacement_along_one_axis_at_298_K_Å": {"La": 0.07, "Nb": 0.067, "O": 0.085}, "rms_displacement_along_one_axis_at_0_K_Å": {"La": 0.032, "Nb": 0.033, "O": 0.058}, "rms_displacement_by_axis_at_298_K_Å": {"La": {"a": 0.069, "b": 0.072, "c": 0.069}, "Nb": {"a": 0.061, "b": 0.068, "c": 0.072}, "O": {"a": 0.085, "b": 0.084, "c": 0.086}}}, "structure": {"cell": {"a": 12.962, "b": 6.118, "c": 7.857, "beta": 107.49}, "sites": [["La", "2a", 0, 0, 0], ["La", "4i", 0.3078, 0, 0.1408], ["La", "4i", 0.3085, 0, 0.6691], ["Nb", "4h", 0, 0.2334, 0.5], ["O", "4i", 0.0016, 0, 0.6853], ["O", "4i", 0.4989, 0, 0.6723], ["O", "8j", 0.1561, 0.2496, 0.0789], ["O", "8j", 0.1577, 0.261, 0.5776]], "relaxed_in": "r²SCAN", "starting_structure": "a calculated one from the Alexandria database"}, "ground_state": {"method": "r²SCAN", "program": "dft", "energy_above_hull_meV_per_atom": 13, "magnetic_order": "antiferromagnetic"}, "notes_on_the_results": {"notes": ["The optical frequencies at Γ are without the shift of the longitudinal modes, which takes none above the highest.", "The zone's boundary is listed only where a wave doubles the cell. The softest mode there has 86% of its kinetic energy on La, and moves the atoms mostly along b. La moves furthest.", "The spectrum has no gap wider than 6 cm⁻¹.", "The forces are those of its calculated antiferromagnetic order at 0 K.", "The remaining notes are on the crystal's structure and ground state.", "Where a spin is spread over several atoms, as here, the gap in r²SCAN was typically about half of HSE06's in our tests."]}, "run_times": {"this_property": ["r²SCAN single point, 271 runs (spin-polarised): from 50 s (38 atoms, 72 k-points) to 3.5 min (76 atoms, 36 k-points) on 16 vCPUs, summing to 9.0 h.", "PBEsol+U single point, 2 runs (38 atoms, spin-polarised): 13 s (18 k-points) and 43 s (72 k-points) on 16 vCPUs (AMD EPYC).", "PBEsol+U relaxation (38 atoms, 18 k-points, spin-polarised, 6 steps): 26 s on 16 vCPUs (AMD EPYC).", "PBEsol+U single point with band energies, 2 runs (38 atoms, 72 k-points, spin-polarised): 90 s (bands at 86 k-points) and 2.1 min (bands at 82 k-points) on 16 vCPUs.", "PBEsol+U DFPT permittivity and Born charges with their ground state (38 atoms, 36 k-points, 96-point k-mesh for the field's response in a reduced basis, spin-polarised): 14 min on 32 vCPUs (AMD EPYC).", "phonopy, phonon spectrum and thermal properties from given force constants (19 atoms): 8 s on 4 vCPUs (AMD EPYC).", "phonopy, phonon density of states from given force constants (19 atoms): 4 s on 4 vCPUs (AMD EPYC).", "phonopy, phonon dispersion from given force constants (19 atoms): 2 s on 4 vCPUs (AMD EPYC).", "Together these used 152 vCPU-hours."]}}